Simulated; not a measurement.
{"property": "binding of a point defect to a dislocation", "host": "SiC", "host_structure": "zinc-blende", "dislocation": "90° Shockley partial", "burgers_vector": "1/6⟨112⟩, 1.78 Å long", "line": "⟨110⟩", "glide_plane": "{111}", "core": "Si core", "form": "glide set, with the double-period reconstruction", "defect": "Ni in place of Si", "series": ["Substitutes for Si, and its vacancy, at the 90° Shockley partial (Si core; double period) in 3C-SiC, by defect", "Ni in place of Si at the dislocations of 3C-SiC, by dislocation"], "definition": "The defect's energy in the perfect crystal less that at its best place found at the core, each over the same cell without it, so that a positive value means attraction. The defect is defined by the atoms added and removed, and may take any shape. The main value has the Fermi level at the middle of each method's own gap, and on each side the charge that HSE06 makes stable there, among those found. The cores' own bands keep their filling.", "cell": "A periodic cell of 576 atoms, 12.3 Å long along the line, has two straight dislocations of opposite sign, joined by a ribbon of intrinsic stacking fault. Each lies 15 Å from the nearest other, and the cell was strained to cancel its mean stress, except along the line. The two cores are chemically unlike. One dislocation takes the defect.", "method": "Plane-wave PAW DFT in our DFT code, at 0 K, with no vibrations or spin–orbit coupling. Every run has a cutoff of 330 eV (the middle of its fade, and below the program's default for many elements) and Gaussian smearing of 0.01 eV. r²SCAN relaxed the structures, at its own lattice. The values in HSE06 and a dielectric-dependent r²SCAN hybrid (15.3% exact exchange, which is 1/ε∞ in r²SCAN) are single points on those. Each supercell's energy follows our DFT code's search for lower electronic states, magnetic ones included. The reference is a perfect supercell of 576 atoms with the same length along the line. Forces are under 0.02 eV/Å, at the k-point (¼, ¼, ¼). Charged cells have Kumagai and Oba's correction, with r²SCAN's static permittivity (a mean of 9.8), and the two cells are aligned by the potential at the atoms farthest from the cores. A charge counts only where our own test finds its carriers bound to the defect, and not spread through the cell or along a core. A carrier that only a hybrid's own relaxation would trap is missed.", "search": "At the core the learned potential PET-OMat made 64 relaxations, from unlike sites and from random leaps. At each charge of the main search another learned potential relaxed 44 starts. DFT relaxed 21 structures: the lowest of those and some sites picked for their strain or bonding, and at other charges its own lowest and some with a bond opened. The perfect crystal was searched likewise, with 5 in DFT.", "known_errors": "This kind of calculation missed its small check against measurements. In Si, r²SCAN binds neutral O 44% and neutral B 90% more strongly than measured, and neutral Au 53% more weakly, though measurements average over sites. A weaker check of sites, mostly against images of nitride alloys, passed with 9 of 10: in eight cases in GaN, AlN and diamond (four from one experiment) r²SCAN puts the solute on the observed side of the core, as its size alone would, and in GaN it picks the dislocation that gathers more Al, but not the one that gathers more Mg. Binding energies in other hosts, and the charge levels, are unchecked. In 15 repeats, a cell with 1.8 times the atoms changed r²SCAN's binding by 0.025 eV (3%) on average, and by up to 0.08 eV (20%) for a charged dopant in GaAs. In 5, a longer line changed it by 0.016 eV (1%) on average. In 29 random cases, two searches from different seeds, one twice as wide and neither with exchanges of atoms, gave main values within 0.05 eV in 25. For a vacancy and an interstitial in SiC they differed by 0.6 and 0.7 eV (19 and 66%). In 6 cases the energy at some charge differed by over 0.1 eV, so the other charges and the levels are less sure. On 67 bindings in 14 semiconductors, r²SCAN in VASP differed by 0.024 eV (2%) on average, and at most by 0.18 eV (43%), for Cu in InP. That leaves out five in which VASP ended in another spin state, and those in which it gave no value. In 58 tests of r²SCAN, PBEsol and RPBE on small cells, these settings gave forces within 0.5% of those at 600 eV with the default cores.", "charge": {"at_the_core": 0, "in_the_perfect_crystal": -1}, "binding_energy_eV": {"r²SCAN": 2.49, "HSE06": 2.4, "dielectric-dependent r²SCAN hybrid": 2.28}, "agreement": "All find attraction. They span 0.21 eV, or 9% of their mean size.", "by_charge": {"+3": {"r²SCAN at the core": "3 C at 1.86–1.94 Å, 1.0 μB, but not stable while the clean core is neutral, so the core itself may hold these carriers", "r²SCAN in the perfect crystal": "not calculated"}, "+2": {"r²SCAN at the core": "3 C + 1 Si at 1.85–2.44 Å, 0.0 μB", "r²SCAN in the perfect crystal": "4 C at 1.91 Å, 0.0 μB", "binding_eV": {"r²SCAN": 3.26, "HSE06": 3.97}}, "+1": {"r²SCAN at the core": "3 C + 1 Si at 1.86–2.42 Å, 1.0 μB", "r²SCAN in the perfect crystal": "4 C at 1.93 Å, 1.0 μB", "binding_eV": {"r²SCAN": 2.75, "HSE06": 3.01}}, "0": {"r²SCAN at the core": "3 C + 1 Si at 1.86–2.38 Å, 0.0 μB", "r²SCAN in the perfect crystal": "4 C at 1.95 Å, 2.0 μB", "binding_eV": {"r²SCAN": 2.49, "HSE06": 2.59}}, "−1": {"r²SCAN at the core": "3 C + 1 Si at 1.88–2.32 Å, 1.0 μB", "r²SCAN in the perfect crystal": "4 C at 1.98 Å, 3.0 μB", "binding_eV": {"r²SCAN": 1.92, "HSE06": 1.91}}, "−2": {"r²SCAN at the core": "leaves electrons in a band", "r²SCAN in the perfect crystal": "4 C at 1.98–1.99 Å, 2.0 μB, and metastable, as freeing carriers to a band gains 0.41 eV"}}, "charge_levels": {"about": "Transitions between the charges that count, in eV above the perfect crystal's valence edge, so with no shallow, hydrogen-like ones. HSE06 has only the charges that r²SCAN makes stable in or near its gap, at the core or in the crystal. The core's are given only within the window in which the clean core stays neutral, as judged by the clean array's bands and by opening a bond to trap two carriers.", "r²SCAN": {"crystal's_gap": 1.72, "in_the_perfect_crystal": {"+2/+1": 0.03, "+1/0": 0.41, "0/−1": 0.86}, "window": [0.52, 1.72], "at_the_core": {"+1/0": 0.67, "0/−1": 1.43}, "binding_eV_with_the_Fermi_level_at_the_window's_ends": [2.66, 1.92]}, "HSE06": {"crystal's_gap": 2.23, "in_the_perfect_crystal": {"+2/+1": 0.06, "+1/0": 0.5, "0/−1": 0.92}, "window": [0.64, 2.23], "at_the_core": {"+2/0": 0.96, "0/−1": 1.61}, "binding_eV_with_the_Fermi_level_at_the_window's_ends": [3.24, 1.91]}}, "by_place": {"about": "r²SCAN's binding at each unlike place that it relaxed, with the charge 0 there and in the perfect crystal.", "columns": ["x from the core's middle (Å)", "y", "the clean site's volume (% over the crystal's)", "nearest atoms", "binding (eV)"], "rows": [[0.0, 0.7, 11.7, "3 C + 1 Si at 1.86–2.38 Å, with 0 μB, for 2 in the crystal", 2.49], [-0.6, 0.7, 10.9, "3 C + 1 Si at 1.84–2.39 Å, with 0 μB, for 2 in the crystal", 2.41], [2.1, 0.7, 13.9, "3 C + 1 Si at 1.87–2.32 Å, with 0 μB, for 2 in the crystal", 2.16], [-2.7, 0.6, 13.0, "3 C + 1 Si at 1.88–2.32 Å, with 0 μB, for 2 in the crystal", 2.15], [-1.1, 3.2, -5.2, "4 C at 1.90–1.94 Å", 0.05], [6.9, -7.0, 0.2, "4 C at 1.95–1.96 Å", 0.04, "between the dislocations"]]}, "structures_in_r²SCAN": {"about": "Of the main states. Atoms are given in Å from the guest, with z along the line, and at the core y normal to {111}. The crystal's nearest neighbours are 1.89 Å apart. A Löwdin charge depends on its basis, and suits only a comparison of the two places.", "clean_core": {"period_ang": 6.16, "in_6.16_ang_of_line": {"rings_of_3_4_5_or_7_atoms": {"5": 4, "7": 8}, "atoms_without_their_four_usual_neighbours": {"Si bonded to 3 C and 1 Si": 4}}, "shortest_and_longest_bonds_ang": {"Si–C": [1.84, 2.04], "Si–Si": [2.34, 2.34]}, "least_and_greatest_bond_angle_deg": [94, 134]}, "at_the_core": {"ang_from_the_core's_middle": 0.7, "side": "the extra half-plane's (compressed)", "clean_site's_Voronoi_volume_percent_over_the_crystal's": 11.7, "clean_site's_neighbours": {"C": 3, "Si": 1}, "electron's_potential_energy_at_the_clean_site_over_the_far_atoms'_eV": 0.21, "nearest_atoms": "3 C + 1 Si at 1.86–2.38 Å", "ang_off_its_site": 0.15, "host_atoms_that_moved_over_0.3_bonds": 0, "Lowdin_charge_e": 0.82, "moment_added_to_the_cell_muB": 0.0, "atoms": ["Ni 0.00 0.00 0.00", "C -0.79 -0.66 -1.55", "C -0.28 1.92 0.30", "C 0.36 -0.64 1.82", "Si 2.09 0.10 -1.15", "Si 2.08 -0.01 1.88", "Si -0.37 -2.50 -1.30", "Si -2.61 0.00 -1.20", "Si 1.45 2.53 0.33", "C 2.90 -0.67 0.33", "Si -1.13 2.50 -1.26", "Si -0.15 -2.46 1.81", "Si -0.63 0.14 3.10", "C 0.67 -3.11 0.24", "C 2.28 1.93 -1.23", "Si -0.62 0.13 -3.22", "Si -1.15 2.56 1.82", "Si -2.71 0.12 2.00"]}, "in_the_perfect_crystal": {"nearest_atoms": "4 C at 1.98 Å", "ang_off_its_site": 0.0, "host_atoms_that_moved_over_0.3_bonds": 0, "Lowdin_charge_e": 1.12, "moment_added_to_the_cell_muB": 3.0, "guest's_Hirshfeld_moment_muB": 1.56, "charge_correction_eV": 0.09, "atoms": ["Ni 0.00 0.00 0.00", "C 0.93 -0.66 -1.61", "C 0.93 -0.66 1.61", "C -1.86 -0.66 0.00", "C 0.00 1.98 0.00", "Si 0.01 0.00 -3.07", "Si 0.01 0.00 3.07", "Si -1.78 -2.50 0.00", "Si 1.77 2.51 0.00", "Si -2.66 0.00 -1.53", "Si 0.89 -2.50 1.54", "Si 0.89 -2.50 -1.54", "Si -2.66 0.00 1.53", "Si 2.66 0.00 -1.54", "Si -0.88 2.51 -1.53", "Si -0.88 2.51 1.53", "Si 2.66 0.00 1.54"]}}, "run_times": ["r²SCAN relaxation of the host alone in the dipole's cell, with a search for lower electronic states, in our DFT code (576 atoms): 19 s on one H100.", "a search of a defect's sites and shapes, with the learned potential PET-OMat, 2 runs (576 atoms): 169 to 340 s each on 16 vCPUs (AMD EPYC).", "r²SCAN relaxation of the defect in the dipole's cell, with a search for lower electronic states, in our DFT code, 20 runs (576 atoms): 33 to 87 s each on one H100.", "relaxations with a learned potential, and not DFT, 11 runs (576 atoms): 3 to 13 s each on one shared H100.", "r²SCAN relaxation of the defect in the dipole's cell, with a search for lower electronic states, in our DFT code (576 atoms): 2,694 s on 16 vCPUs (AMD EPYC 9755).", "r²SCAN relaxation of the host after the guest has left, in the dipole's cell, with a search for lower electronic states, in our DFT code (576 atoms): 18 s on one H100.", "HSE06 single point of the defect in the dipole's cell, with a search for lower electronic states, in our DFT code, 5 runs (576 atoms): 69 to 117 s each on one H100.", "HSE06 single point of the host alone in the dipole's cell, with a search for lower electronic states, in our DFT code (576 atoms): 29 s on one H100.", "r²SCAN relaxation of carriers that the clean core traps, in the dipole's cell, with a search for lower electronic states, in our DFT code, 2 runs (576 atoms): 20 to 21 s each on one H100.", "HSE06 single point of carriers that the clean core traps, in the dipole's cell, with a search for lower electronic states, in our DFT code (576 atoms): 29 s on one H100.", "dielectric-dependent r²SCAN hybrid single point of the defect in the dipole's cell, with a search for lower electronic states, in our DFT code (576 atoms): 194 s on one H100.", "dielectric-dependent r²SCAN hybrid single point of the host alone in the dipole's cell, with a search for lower electronic states, in our DFT code (576 atoms): 43 s on one H100.", "r²SCAN relaxation of the host alone in the perfect supercell, with a search for lower electronic states, in our DFT code (576 atoms): 245 s on 16 vCPUs (AMD EPYC).", "r²SCAN relaxation of the defect in the perfect supercell, with a search for lower electronic states, in our DFT code, 5 runs (576 atoms): 31 to 42 s each on one H100.", "HSE06 single point of the defect in the perfect supercell, with a search for lower electronic states, in our DFT code, 5 runs (576 atoms): 39 to 209 s each on one H100.", "HSE06 single point of the host alone in the perfect supercell, with a search for lower electronic states, in our DFT code (576 atoms): 29 s on one H200.", "dielectric-dependent r²SCAN hybrid single point of the defect in the perfect supercell, with a search for lower electronic states, in our DFT code (576 atoms): 48 s on one H100.", "dielectric-dependent r²SCAN hybrid single point of the host alone in the perfect supercell, with a search for lower electronic states, in our DFT code (576 atoms): 36 s on one H200."]}